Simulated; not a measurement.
{"formula": "La5Ni2Ge5", "space_group": "C2/m", "property": "relaxed structure and formation energy", "method": {"name": "r²SCAN", "program": "dft", "known_error": "On alloys and other crystals with few anions or none in our tests, it missed measured formation enthalpies by 0.05 eV per atom and volumes by 1.5% on average. Its competing phases and elements may have used any of our builds. Put on one zero, their energies agreed within 0.13 meV per atom in nine of ten, but about one magnetic run in fifty ended in another state."}, "notes": ["A learned potential took the relaxation's first steps, and DFT finished it. No distortion of lower symmetry was looked for, except any that an order of spins or orbitals brings, so the crystal may be unstable against one.", "The hull is built from a list of measured and predicted phases of these elements, in the same method. Most of those were relaxed by a learned potential and then loosely by DFT, which in a few left the potential's cell as it was.", "In our tests the cohesive energies of 22 transition metals missed by 0.4 eV per atom on average, and a compound carries its elements' errors in proportion.", "The states at the Fermi level are averaged over about 0.1 eV.", "A label such as La1 counts that element's sites, in the structure's order.", "The formation energy is relative to double hcp La, ferromagnetic fcc Ni and diamond Ge.", "Our list of phases has no other structure of this formula, so none was compared."], "structure": {"cell": {"a": 15.342, "b": 4.184, "c": 11.183, "beta": 126.23}, "sites": [["La", "2a", 0, 0, 0], ["La", "4i", 0.3068, 0, 0.4093], ["La", "4i", 0.3777, 0, 0.1911], ["Ni", "4i", 0.3861, 0, 0.7319], ["Ge", "2c", 0, 0, 0.5], ["Ge", "4i", 0.0704, 0, 0.3255], ["Ge", "4i", 0.3099, 0, 0.8681]], "relaxed_in": "r²SCAN", "before_relaxation": {"source": "a calculated one from the Alexandria database", "space_group": "C2/m", "cell": {"a": 15.407, "b": 4.226, "c": 11.271, "beta": 127.57}, "sites": [["La", "2a", 0, 0, 0], ["La", "4i", 0.3044, 0, 0.4103], ["La", "4i", 0.3767, 0, 0.1915], ["Ni", "4i", 0.3904, 0, 0.7384], ["Ge", "2c", 0, 0, 0.5], ["Ge", "4i", 0.0686, 0, 0.3254], ["Ge", "4i", 0.309, 0, 0.8689]]}}, "values": {"formation_energy_eV_per_atom": -0.789, "energy_above_hull_meV_per_atom": 86, "cohesive_energy_eV_per_atom": 4.82, "band_gap_eV": 0.0, "states_at_fermi_level_per_eV_per_atom": 0.64, "unenhanced_sommerfeld_coefficient_mJ_per_K2_per_mol_of_atoms": 1.51, "density_g_per_cm3": 6.74, "volume_Å3_per_atom": 24.13, "magnetic_order": "none", "dimensions_of_bonding": 3, "is_polar": false, "nearest_neighbours_Å": {"Ni–Ge": 2.4, "Ge–Ge": 2.73, "La–Ni": 3.05, "La–Ge": 3.11}, "neighbours": {"La1": "6 Ge (2 at 3.13 and 4 at 3.16 Å) and 4 Ni at 3.20 Å", "La2": "3 Ni (1 at 3.05 and 2 at 3.18 Å), 7 Ge (1 at 3.16, 2 at 3.18 and 4 at 3.26 Å) and 3 La (1 at 3.21 and 2 at 3.96 Å)", "La3": "7 Ge at 3.11 to 3.49 Å, 1 Ni at 3.19 Å and 1 La at 3.21 Å", "Ni": "3 Ge (2 at 2.40 and 1 at 2.41 Å) and 6 La at 3.05 to 3.20 Å", "Ge1": "2 Ge at 2.73 Å (180° apart) and 8 La (4 at 3.26 and 4 at 3.49 Å)", "Ge2": "2 Ni at 2.40 Å (122° apart), 1 Ge at 2.73 Å and 6 La (1 at 3.13, 1 at 3.16 and 4 at 3.18 Å)", "Ge3": "1 Ni at 2.41 Å and 7 La at 3.11 to 3.29 Å"}, "lowest_mixture_of_other_formulas": [{"formula": "La3Ni2Ge4", "space_group": "C2/m", "share_of_atoms": 0.45, "formation_energy_eV_per_atom": -0.847, "structure_is_from": "Alexandria"}, {"formula": "La4Ge3", "space_group": "I-43d", "share_of_atoms": 0.35, "formation_energy_eV_per_atom": -0.974, "structure_is_by_analogy": true}, {"formula": "LaNiGe", "space_group": "I4_1md", "share_of_atoms": 0.2, "formation_energy_eV_per_atom": -0.765, "structure_is_by_analogy": true}], "energy_above_that_mixture_meV_per_atom": 86}, "notes_on_the_results": {"notes": ["No lower state came from starting with parallel or opposed spins."]}, "run_times": {"relaxation_and_ground_state": ["The learned potential PET-OMat, first guess at the structure, which DFT may not use (12 atoms): 9 s on 4 vCPUs (AMD EPYC).", "r²SCAN single point, 5 runs (12 atoms): from 29 s (120 k-points, light settings) to 52 s (160 k-points, light settings) on 4 vCPUs (Intel Xeon), summing to 3.5 min.", "r²SCAN single point, 9 runs: from 14 s to 35 s (both of those: 12 atoms, 120 k-points, spin-polarised, light settings) on 16 vCPUs, summing to 3.6 min.", "r²SCAN relaxation (12 atoms, 135 k-points, 8 steps): 32 s on 16 vCPUs (Intel Xeon).", "r²SCAN single point with band energies (12 atoms, 180 k-points, bands at 225 k-points): 36 s on 16 vCPUs (Intel Xeon).", "Together these used 91 vCPU-minutes."]}}